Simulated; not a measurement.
{"formula": "CuMgNiF6", "space_group": "P4_2nm", "property": "lattice thermal conductivity", "of": {"temperature_K": 300}, "method": {"name": "harmonic phonons by finite displacements in r²SCAN+U", "program": "Our DFT code for the forces and phonopy 4.13 for the interpolation, with our own scripts for the force constants and sums", "known_error": "In our tests of r²SCAN, 11 of 136 crystals with a measured structure had an imaginary mode, and in 7 crystals whose lowest mode was at 20i to 73i cm⁻¹, VASP's lay within 9 cm⁻¹ of it."}, "notes": ["The remaining notes are on the crystal's structure and ground state.", "r²SCAN+U can choose the wrong magnetic order, or give one to a crystal that really has none."], "caution": "Some of these results are doubtful; see the notes after them.", "structure": {"cell": {"a": 4.591, "c": 9.425}, "sites": [["Cu", "2a", 0, 0, 0], ["Mg", "2a", 0, 0, 0.3321], ["Ni", "2a", 0, 0, 0.6677], ["F", "4c", 0.2028, 0.2028, 0.4978], ["F", "4c", 0.198, 0.198, 0.1717], ["F", "4c", 0.2005, 0.2005, 0.8294]], "relaxed_in": "r²SCAN+U (U = 2.4 eV on Ni)", "starting_structure": "a calculated one from the Alexandria database"}, "values": {"conductivity_W_per_m_K": null}, "ground_state": {"method": "r²SCAN+U", "program": "our DFT code", "energy_above_hull_meV_per_atom": 24, "magnetic_order": "antiferromagnetic", "kind_of_order_is_decided_in_this_method": false}, "notes_on_the_results": {"notes": ["No conductivity was calculated, since the Boltzmann equation needs every phonon to be real.", "There are imaginary modes at 1 of the 6 wavevectors that were calculated. The lowest calculated mode is 18i cm⁻¹ at Z. It has 54% of its kinetic energy on F, 22% on Ni and 14% on Cu, and moves the atoms mostly perpendicular to c. F moves furthest. So the crystal would probably distort at 0 K, unless zero-point motion prevents it. Heat can make such a structure stable, which harmonic phonons can't show.", "The remaining notes are on the crystal's structure and ground state.", "The magnetic order is undecided, since the lowest states are too close to rank with confidence.", "The crystal has moments on Cu, which has no U, and in our tests on such compounds the gap in r²SCAN+U was typically a third of HSE06's."]}, "run_times": {"this_property": ["Our DFT code, r²SCAN+U single point, 74 runs (spin-polarised): from 54 s (18 atoms, 512 k-points) to 5.8 min (36 atoms, 256 k-points) on 16 vCPUs (AMD EPYC), summing to 4.7 h.", "Our DFT code, PBEsol+U single point, 5 runs (18 atoms, spin-polarised): from 14 s (32 k-points, light settings) to 51 s (192 k-points) on 4 vCPUs (AMD EPYC), summing to 2.2 min.", "Our DFT code, PBEsol+U search for the lowest filling of the orbitals, 2 runs (18 atoms, 16 k-points, spin-polarised, light settings): 10 to 34 s each on 4 vCPUs (AMD EPYC).", "Our DFT code, PBEsol+U relaxation (18 atoms, 75 k-points, spin-polarised, 5 steps): 22 s on 16 vCPUs (AMD EPYC).", "Our DFT code, PBEsol+U single point with band energies, 2 runs (18 atoms, 192 k-points, spin-polarised): 20 s (bands at 43 k-points) and 28 s (bands at 86 k-points) on 16 vCPUs (AMD EPYC).", "Our DFT code, PBEsol+U single point with band energies, 2 runs (18 atoms, 192 k-points, bands at 10 k-points, spin-polarised): 46 to 49 s each on 4 vCPUs (AMD EPYC).", "Our DFT code, PBEsol+U DFPT permittivity and Born charges with their ground state (18 atoms, 64 k-points, further k-points of its own for the field's response, spin-polarised): 40 s on 16 vCPUs (AMD EPYC).", "phonopy, phonon spectrum and thermal properties from given force constants (18 atoms): 3 s on 4 vCPUs (AMD EPYC).", "phonopy, phonon density of states from given force constants (18 atoms): 2 s on 4 vCPUs (AMD EPYC).", "Together these used 77 vCPU-hours."]}}